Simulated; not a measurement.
{"formula": "Nb4Mo3Rh", "space_group": "Pmmm", "property": "Bader charges", "method": {"name": "r²SCAN, with Bader's analysis of the density", "program": "our DFT code", "known_error": "In our tests on over 100 crystals, our DFT code's and VASP's mean charges of an element differed by 0.01 e in the median, and by about 0.3 e at most, in perchlorates, where our DFT code's match a calculation with all the electrons."}, "notes": ["Sites are numbered by element in the order of the structure's list, and are given only where an element's atoms differ by 0.05 e or more.", "A Bader charge is not an oxidation state: in a salt it's usually smaller, and in an alloy it also counts how the atoms share the space.", "Our own script averages the atoms' charges, and gives any maximum of the density on a bond between two like atoms of a non-metal or metalloid to those atoms.", "Electrons between the atoms, as in an electride, count as an atom's unless the density has a maximum there."], "values": {"mean_charges_e": {"Nb": 0.75, "Mo": -0.56, "Rh": -1.33}, "charges_of_unlike_sites_e": {"Nb1": 0.64, "Nb2": 0.88, "Nb3": 0.75, "Mo1": -0.63, "Mo2": -0.53}, "mean_basin_volumes_Å3": {"Nb": 14.6, "Mo": 18.0, "Rh": 19.4}}, "structure": {"cell": {"a": 3.22, "b": 4.545, "c": 9.021}, "sites": [["Nb", "1a", 0, 0, 0], ["Nb", "1c", 0, 0, 0.5], ["Nb", "2r", 0, 0.5, 0.248], ["Mo", "1f", 0.5, 0.5, 0], ["Mo", "2s", 0.5, 0, 0.2559], ["Rh", "1h", 0.5, 0.5, 0.5]], "relaxed_in": "r²SCAN", "starting_structure": "a calculated one from the Alexandria database"}, "ground_state": {"method": "r²SCAN", "program": "our DFT code", "energy_above_hull_meV_per_atom": 11, "magnetic_order": "none"}, "run_times": {"this_property": ["Our DFT code, r²SCAN single point with Bader charges (8 atoms, 640 k-points): 35 s on 4 vCPUs (AMD EPYC)."]}}